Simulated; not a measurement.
{"material": "amorphous Si₀.₉Ga₀.₁O₁.₄₂N₀.₃₅ on Si", "family": "amorphous insulators on silicon, germanium and other cubic channels", "design": {"channel": "Si", "host": "Si", "guest": "Ga", "share": 0.1, "nitrogen": 0.2}, "what": "band alignment of amorphous Si₀.₉Ga₀.₁O₁.₄₂N₀.₃₅ and Si(001), as the mean of 10 stacks", "method": "A stack is periodic, with two abrupt interfaces on Si(001), and has no native oxide, interlayer, hydrogen or fixed charge. The insulator has just enough extra anions to take the electrons of the faces' cut bonds. The insulator was melted and quenched between the faces by the learned potential PET-MAD, with every mass set to 25 u, under restraints that keep the channel whole, its back bonds free of anions, the anions apart and the film unpolarised. Then r²SCAN relaxed it for up to about eight steps at one k-point, with the channel's inner planes held, and lined up the two sides by the potentials at their atoms. The insulator's edges are medians over 5 cells of the glass alone, which PET-MAD quenched and r²SCAN relaxed. They are from PBE0 with 1/ε∞ of exact exchange, in one snapshot of PET-MAD's zero-point and 300 K vibrations. The channel's edges are HSE06's at r²SCAN's lattice, with the valence edge raised as spin–orbit coupling raises r²SCAN's. The code is our DFT code, but for the channel's lattice and spin–orbit shift and the glass's ε∞, which are VASP's. The optical permittivity is from r²SCAN in VASP.", "check_against_measurements": {"summary": "This method failed its check, against internal photoemission from one group on 12 channels and photoemission from seven groups on silicon. Between channels, a change in the insulator's conduction edge over the channel's valence edge was 0.68 eV off (root mean square), where 0.5 was allowed and predicting no change gives 0.70. A change of insulator was 0.69 eV off for electrons, against 0.64, and 0.87 for holes, against 0.92. Without silica, both were about twice as far off as predicting no change. Against internal photoemission, the conduction edges of insulators other than silica lay 0.5 eV too low on silicon, on average, and 0.5 eV too high on germanium. Barriers for holes were 0.7 eV too high on average, and Al₂O₃'s and HfO₂'s on silicon 0.9 to 2.3 eV too high. Nine of the alloy channels weren't compared, SiGe among them. The channel's gap, which the barrier for electrons subtracts, is unchecked, as are the density, the permittivity and the bonds.", "properties": {}}, "caveats": ["The potential feels no long-range field, and it sets where the ions near the interface end up, and so the interface's dipole. Melting eight pairs again in r²SCAN moved their mean barriers by up to 0.7 eV, and the standard errors leave that out.", "A stack has a gap if r²SCAN gives it over 0.3 eV at its one k-point. The others are averaged in, and the mean is unsound if they are the majority.", "By our own rule, a cell is partly crystallised if its cations' strongest Bragg peak is over half a perfect crystal's. Glassy ones have 0.15 to 0.4 of it, and some lie between.", "The hybrid's gaps of these glasses can miss those of real films by about 2 eV either way. Silica's is 9.9 eV against a measured 8.9 (Afanas'ev and Stesmans, 2000)."], "against_photoemission": "This very pair wasn't compared. In the check's SiO₂ on Si, the insulator's conduction edge over the channel's valence edge is 0.11 eV below the median of 3 series of measurements (whose values span 0.2 eV), and the barrier for holes is 1.13 eV above the median of 5 series of measurements (whose values span 0.5 eV). Nitrogen moves the valence edge, and this design may miss by another amount.", "percent_of_stacks_with_a_gap": 60.0, "channel_gap_ev": 1.117, "values": {"electron_barrier_ev": 2.432, "hole_barrier_ev": 3.837, "insulator_gap_ev": 7.387, "density_g_cm3": 2.592, "optical_permittivity": 2.548}, "standard_errors_of_sampling": {"electron_barrier_ev": 0.355, "hole_barrier_ev": 0.326, "insulator_gap_ev": 0.268, "density_g_cm3": 0.057, "optical_permittivity": 0.039}, "standard_deviation_between_stacks_ev": 0.965, "with_the_glass_edges_from": {"r2scan": {"electron_barrier_ev": 1.551, "hole_barrier_ev": 1.933}, "hse06": {"electron_barrier_ev": 1.869, "hole_barrier_ev": 2.659}, "dielectric_dependent_pbe0_at_rest": {"electron_barrier_ev": 2.711, "hole_barrier_ev": 3.884}}, "partly_crystallised_but_counted_with_the_rest": {"stacks": "0 of 10", "cells_of_the_glass": "0 of 5"}, "definitions": "The barrier for holes is the channel's valence edge less the insulator's, and that for electrons is the insulator's conduction edge less the channel's. By our own rule, the glass's valence edge passes over one filled level for every 20 anions, which in oxides usually puts it 0.2 to 0.7 eV under the highest, and with nitrogen can put it further. Its conduction edge passes over up to as many empty levels that are spread over fewer than ten atoms.", "run_times": ["r²SCAN and HSE06 on the channel's crystal in our DFT code (8 atoms): 26 s on 16 vCPUs (Intel Xeon).", "melt, quench and vibrations of the glass with PET-MAD, 6 runs (119 atoms): 2,761 to 3,071 s each on 4 vCPUs (AMD EPYC).", "r²SCAN relaxation of the glass in our DFT code, 5 runs (119 atoms): 201 to 391 s each on 16 vCPUs (Intel Xeon).", "levels of the glass in our DFT code, once with HSE06 and twice with dielectric-dependent PBE0, 5 runs (119 atoms): 186 to 902 s each on 16 vCPUs (AMD EPYC, Intel Xeon).", "r²SCAN relaxation of the glass in our DFT code, with no result: 1,004 s on 16 vCPUs (Intel Xeon).", "melt and quench of the insulator on the channel with PET-MAD, 10 runs (241 atoms): 746 to 1,467 s each on 16 vCPUs (AMD EPYC, Intel Xeon).", "r²SCAN relaxation of the stack in our DFT code, 10 runs (241 atoms): 98 to 322 s each on 16 vCPUs (AMD EPYC, Intel Xeon)."]}